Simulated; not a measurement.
{"what": "Modifying a surface, as before an etch: added HF, on bare tetragonal SrTiO₃(001), SrO-ended", "coverage": "12 HF molecules in the cell, which is 9.9 per nm², or 3 for each (1×1) cell of the unreconstructed face (a tetragonal cell, with twice the cubic one's area)", "series": "The coverage changes, through 1, 3, 6, 9, 12 and 18 in the cell.", "method": "Plane-wave PAW DFT in our DFT code, with a smooth cutoff centred on 570 eV, a Γ-centred 2×2 mesh, a dipole correction, and Gaussian smearing of 0.02 eV, extrapolated to zero. Slabs and gases were relaxed in r²SCAN+rVV10. RPBE, rev-vdW-DF2 and HSE06 are single points on the r²SCAN+rVV10 structures and lattice, and of those only rev-vdW-DF2 has dispersion. The cell keeps the untreated lattice, so a modified layer can be strained. Energies have no zero-point, thermal or spin–orbit terms, and none is a barrier. Each slab's energy had a search for lower electronic states, spin-polarised ones included (a lighter one in HSE06). Each gas is the lowest of a few shapes, in each functional's own lowest spin, which needn't be the measured ground state.", "starting_surface": "Sr₂₄Ti₁₆O₅₆, over 121.1 Å². The slab was cut from the bulk crystal, with 5 planes, of which the lowest 2 are held. Its back is bare and relaxed. This slab is the plain cut of the crystal's low-temperature form, and leaves out any reconstruction of the real face.", "search": "Basin hopping with short anneals, on the learned potentials PET-MAD-XS and PET-MAD-S (1.6), which have no spin, tried 15,170 structures, with the added atoms on the surface, in its bonds and beneath it. From the lowest, 400 more were tried on another learned potential. The lowest structures at a lower coverage (repeated at other sites) and with other added elements were also tried here, first on a learned potential. The surface's own atoms could move, but none was added or lost. A structure didn't count if a molecule had come off (but for a hydride that hydrogen bonds hold), if two like added atoms had bonded, if one lay among the held atoms, or if it stood over 6 Å above the starting top. DFT calculated 20 of them and relaxed 14, with PET-MAD-S choosing the optimiser's steps. The lowest in this cell needn't be the real surface's form, nor one that it can reach.", "known_errors": "This surface's values haven't been checked against measurements. On elemental metals, r²SCAN+rVV10 overbound 14 measured adatoms by a mean 12% of their bonds (0.41 eV), and RPBE erred by 5%. Against nine measured enthalpies of reactions among main-group gases, the bare electronic energies were off by a mean 2% (0.16 eV) in r²SCAN+rVV10, 8% in RPBE, 5% in rev-vdW-DF2 and 2% in HSE06. Against four of tungsten's fluorides, which also lack spin–orbit coupling, r²SCAN+rVV10 overbound by a mean 7% (0.9 eV). Removal energies haven't been checked against measurements, and aren't etch rates. They can jump by several eV between coverages, with how well the hole heals. Of about 1,600 whose remaining atoms another calculation also reached, a fifth were over 10% lower with the rest in its lowest known form. RPBE's removal energies can be far below the others'. In one test each on Si, TiN and HfO₂, relaxing the slabs in RPBE at its own volume raised them by 1, 5 and 19% (up to 0.65 eV), which closed under a fifth of that difference. A second search, twice as hard and from another seed, ended over 0.05 eV a cell above or below the first in 3 of 78 plain overlayers, and in 33 of 76 rebuilt layers. Those 33 differed by a median 3% of the mean reaction energy (0.04 eV), and four by over 10%. On the same structures and one k-point, VASP differed from our DFT code by a mean 0.7% in both 173 reaction energies (0.01 eV) and 100 removal energies (0.03 eV). Lower structures can still have been missed. A rebuilt layer's shift of levels depends on the structure that its search ended in, which all the methods share. In 76 such layers a second search moved it by a mean 22% (0.24 eV) in r²SCAN+rVV10, and by up to 2 eV, with a change of sign. It moved 78 plain overlayers' shifts by a mean 4%, and seven of those by 0.05 to 0.5 eV.", "lowest_structure_in_r²SCAN+rVV10": "Back bonds broken in the cell: 16. Added atoms that lie beneath a neighbour, other than H on N, O or a halogen: 0. Atoms other than H, N, O, S and halogens that lie over 1.2 Å from the starting places that they best match: 1 Sr (up to 1.5 Å). Still whole: 0 of the 12 HF. Formed, and still on the surface: 6 H₂O (6 bonded to an atom of the surface).", "reaction_energies_eV (negative is downhill)": [{"reaction": "HF(g) → HF(surface, split or whole)", "mean_from_the_starting_surface": {"r²SCAN+rVV10": -1.79, "RPBE": -1.39, "rev-vdW-DF2": -1.63, "HSE06": -1.59}, "methods_on_its_sign": "they agree", "mean_from_9_to_12_in_the_cell": {"r²SCAN+rVV10": -1.49, "RPBE": -1.03, "rev-vdW-DF2": -1.31, "HSE06": -1.2}}], "taking_off_an_atom": {"about": "The energy to take one atom of the surface into the gas, alone or with ligands from within 5 Å. PET-MAD-S ranked up to 12 unlike atoms that have enough within that reach, mostly with only their own and the nearest others, and DFT relaxed what the easiest of those left behind. That had no further search, so each value is an upper bound on its reaction's energy in this cell. A lone atom was taken from a modified site. Bonds and moves are net changes, since a like atom can drop into the hole. Only these products were tried.", "from_this_surface": [{"leaves_as": "SrF₂(g)", "its_unpaired_electrons_in_r²SCAN+rVV10": 0, "energy_eV": {"r²SCAN+rVV10": 4.65, "RPBE": 2.92, "rev-vdW-DF2": 4.13, "HSE06": 3.75}, "methods_on_the_sign": "they agree", "bonds_cut": {"Sr–O": 5, "Sr–F": 2}, "its_ligands": "It had 2 of its 2 ligands already.", "atoms_tried": 6, "largest_move_of_the_rest_Å": 1.14}, {"leaves_as": "TiF₄(g)", "its_unpaired_electrons_in_r²SCAN+rVV10": 0, "energy_eV": {"r²SCAN+rVV10": 5.81, "RPBE": 3.57, "rev-vdW-DF2": 5.17, "HSE06": 4.78}, "methods_on_the_sign": "they agree", "bonds_cut": {"Ti–O": 6, "Sr–F": 8}, "net_bonds_gained_by_the_rest": {"Sr–O": 2, "Sr–F": 1}, "its_ligands": "It had none of its 4 ligands, and took 4 from other atoms.", "atoms_tried": 8, "largest_move_of_the_rest_Å": 3.96}, {"leaves_as": "H₂O(g)", "its_unpaired_electrons_in_r²SCAN+rVV10": 0, "energy_eV": {"r²SCAN+rVV10": 1.0, "RPBE": 0.25, "rev-vdW-DF2": 0.83, "HSE06": 0.63}, "methods_on_the_sign": "they agree", "bonds_cut": {"Sr–O": 1}, "its_ligands": "It had 2 of its 2 ligands already.", "atoms_tried": 8, "largest_move_of_the_rest_Å": 0.32}]}, "the_modified_layer": {"about": "All in r²SCAN+rVV10, as means over each group. For the surface's own atoms, two numbers are the values before and after the modification. Bonds are judged by distance. A back bond joins two of the starting surface's atoms, other than H and terminal groups, and counts as broken once it's 25% longer or another atom has gone into it. ICOHP (more negative for a stronger covalent bond, and not a bond energy) and the bond order ICOBI come from our DFT code's own, still provisional projection, and compare only between bonds of the same elements. Bader's charges are left out where their basins are in doubt. Löwdin's depend on the projection, and show only trends. An H on an anion can lie near enough to Sr to count as bonded to it, here and in the removals, which is only a contact.", "added_atoms": [{"atoms": "6 F, bonded to 2 Sr", "height_over_those_Å": 1.39, "Bader_charge_e": -0.84, "Löwdin_charge_e": -0.74, "F–Sr": {"length_Å": 2.448, "range_Å": [2.38, 2.56], "ICOHP_eV": -0.94, "ICOBI": 0.1}}, {"atoms": "4 F, bonded to 2 Sr and 1 Ti", "height_over_those_Å": 0.56, "Bader_charge_e": -0.82, "Löwdin_charge_e": -0.66, "F–Sr": {"length_Å": 2.607, "range_Å": [2.48, 2.79], "ICOHP_eV": -0.64, "ICOBI": 0.06}, "F–Ti": {"length_Å": 2.047, "ICOHP_eV": -2.92, "ICOBI": 0.33}}, {"atoms": "2 F, bonded to 3 Sr and 1 Ti", "height_over_those_Å": 0.39, "Bader_charge_e": -0.82, "Löwdin_charge_e": -0.66, "F–Ti": {"length_Å": 2.033, "ICOHP_eV": -2.98, "ICOBI": 0.33}, "F–Sr": {"length_Å": 2.68, "range_Å": [2.61, 2.78], "ICOHP_eV": -0.52, "ICOBI": 0.05}}, {"atoms": "12 H, bonded to 1 O", "height_over_those_Å": 0.31, "Bader_charge_e": 0.63, "Löwdin_charge_e": 0.41, "H–O": {"length_Å": 0.98, "ICOHP_eV": -9.13, "ICOBI": 0.74}}], "lowest_and_highest_added_atom_over_the_starting_top_Å": [-0.04, 2.85], "mean_distance_to_the_nearest_like_added_atom_Å": {"F": 2.78, "H": 1.58}, "the_surface's_atoms": [{"atoms": "6 lifted O, bonded to 2 H of the added atoms", "rise_Å": 2.01, "Bader_charge_e": [-1.39, -1.27], "change_of_Löwdin_charge_e": 0.31, "back_bonds_an_atom": {"before": 3.2, "kept": 1.2, "broken": 2.0, "new": {"Sr": 0.8}}, "kept_back_bonds": {"to": "Sr", "length_Å": [2.755, 2.688], "ICOHP_eV": [-0.74, -0.75], "ICOBI": [0.114, 0.083]}}, {"atoms": "1 Sr, bonded to 2 F of the added atoms", "rise_Å": 0.22, "Bader_charge_e": [1.61, 1.67], "change_of_Löwdin_charge_e": 0.02, "back_bonds_an_atom": {"before": 6.0, "kept": 6.0, "new": {"O": 1.0}}, "kept_back_bonds": {"to": "O", "length_Å": [2.667, 2.764], "ICOHP_eV": [-0.62, -0.54], "ICOBI": [0.087, 0.062]}}, {"atoms": "4 Sr, bonded to 3 F of the added atoms", "rise_Å": 0.38, "Bader_charge_e": [1.61, 1.69], "change_of_Löwdin_charge_e": 0.01, "back_bonds_an_atom": {"before": 6.5, "kept": 6.0, "broken": 0.5, "new": {"O": 1.0}}, "kept_back_bonds": {"to": "O", "length_Å": [2.667, 2.796], "ICOHP_eV": [-0.62, -0.52], "ICOBI": [0.087, 0.062]}}, {"atoms": "3 Sr, bonded to 4 F of the added atoms", "rise_Å": 0.65, "Bader_charge_e": [1.61, 1.7], "change_of_Löwdin_charge_e": 0.03, "back_bonds_an_atom": {"before": 7.0, "kept": 4.3, "broken": 2.7}, "kept_back_bonds": {"to": "O", "length_Å": [2.675, 2.787], "ICOHP_eV": [-0.63, -0.5], "ICOBI": [0.089, 0.059]}}, {"atoms": "6 Ti, bonded to 1 F of the added atoms", "rise_Å": -0.11, "Bader_charge_e": [2.32, 2.34], "change_of_Löwdin_charge_e": 0.05, "back_bonds_an_atom": {"before": 6.0, "kept": 5.0, "broken": 1.0}, "kept_back_bonds": {"to": "O", "length_Å": [1.957, 1.93], "ICOHP_eV": [-4.44, -4.85], "ICOBI": [0.62, 0.722]}}], "broken_back_bonds_in_the_cell": 16}, "levels_eV": {"about": "The edges are the highest filled and lowest empty levels on the mesh, from the vacuum over the top face. The whole slab's are often states of its untreated back, so the upper half's take only levels with a third or more of their weight above about the starting slab's middle, and can jump by 1 eV or more as a level crosses that share. They are a thin slab's, which may be surface states, and aren't the bulk's ionisation energy or electron affinity.", "edges": {"r²SCAN+rVV10": {"before": {"whole_slab": [-4.13, -1.73], "upper_half": [-4.13, -1.73]}, "after": {"whole_slab": [-6.24, -4.19], "upper_half": [-6.24, -3.79]}}, "HSE06": {"before": {"whole_slab": [-4.77, -1.25], "upper_half": [-4.77, -1.25]}, "after": {"whole_slab": [-6.96, -3.78], "upper_half": [-6.96, -3.39]}}}, "rise_of_the_vacuum_level_over_the_held_atoms'_potential": {"r²SCAN+rVV10": 2.5, "RPBE": 2.42, "rev-vdW-DF2": 2.34, "HSE06": 2.58}}, "other_structures": {"others_that_r²SCAN+rVV10_relaxed_to_within_0.01_to_0.2_eV_a_cell": 6, "some_with_other_sites_or_bonds (which needn't be the next lowest)": [{"r²SCAN+rVV10_energy_above_this_one_eV_a_cell": 0.11, "added_atoms": "12 H bonded to 1 O; 6 F bonded to 3 Sr and 1 Ti, with at least one of those over 0.6 Å above it; 4 F bonded to 2 Sr; 2 F bonded to 3 Sr. Broken bonds of the surface's own: 28."}, {"r²SCAN+rVV10_energy_above_this_one_eV_a_cell": 4.27, "added_atoms": "6 H bonded to 1 O; 5 F bonded to 1 H and 1 Sr; 5 F bonded to 2 Sr; 5 H bonded to 1 F; 1 F bonded to 1 H; 1 F bonded to 1 H and 2 Sr; 1 H bonded to 2 F. Broken bonds of the surface's own: 0."}]}, "structure": {"about": "Relaxed in r²SCAN+rVV10, in Cartesian Å, and without its 40 deepest atoms.", "cell": [[11.005, 0.0, 0.0], [0.0, 11.005, 0.0], [0.0, 0.0, 27.0]], "added": ["H 6.52 1.23 12.68", "H 1.62 7.33 12.67", "H 9.58 6.27 12.20", "H 7.49 4.17 12.18", "H 1.36 5.83 12.17", "H 8.00 1.51 12.14", "H 3.26 1.52 12.10", "H 1.20 10.52 12.02", "H 4.32 0.37 11.99", "F 9.26 4.46 11.96", "H 2.37 9.47 11.95", "H 8.44 7.30 11.88", "F 1.72 4.34 11.86", "H 6.45 5.29 11.85", "F 9.48 1.20 11.76", "F 1.55 1.22 11.62", "F 4.01 9.68 11.58", "F 6.81 6.94 11.38", "F 8.33 8.67 9.85", "F 5.10 5.38 9.84", "F 2.82 8.03 9.83", "F 8.28 2.79 9.82", "F 2.98 2.89 9.81", "F 10.82 10.74 9.79"], "others": ["O 1.38 6.80 11.91", "O 7.04 1.45 11.90", "O 4.19 1.34 11.88", "O 1.40 9.58 11.80", "O 9.41 7.15 11.79", "O 6.62 4.33 11.77", "Sr 10.95 2.97 11.09", "Sr 5.57 2.67 10.09", "Sr 0.05 8.15 10.08", "Sr 5.45 8.38 10.01", "Sr 8.30 5.47 9.91", "Sr 8.33 0.16 9.89", "Sr 2.61 5.42 9.88", "Sr 2.75 0.06 9.86", "O 10.99 5.44 9.79", "O 5.69 10.96 9.77", "O 6.90 6.82 8.13", "O 6.81 4.07 8.03", "Ti 10.98 5.46 8.02", "Ti 5.52 0.01 8.01", "O 1.33 9.55 7.99", "O 9.64 6.95 7.99", "O 1.45 1.28 7.98", "O 4.05 9.65 7.95", "O 4.17 1.42 7.93", "O 1.42 6.83 7.89", "O 9.66 1.40 7.89", "O 6.96 1.35 7.88", "O 1.37 4.07 7.85", "O 4.18 6.92 7.83", "Ti 5.50 5.54 7.82", "Ti 8.27 8.31 7.82", "Ti 2.73 8.25 7.81", "Ti 0.01 0.05 7.81", "O 9.53 4.20 7.80", "Ti 2.76 2.78 7.80", "Ti 8.26 2.78 7.80", "O 6.82 9.54 7.79", "O 4.07 4.17 7.73", "O 9.56 9.68 7.72", "Sr 10.99 8.20 6.02", "Sr 5.50 2.70 6.01", "Sr 0.00 2.82 6.00", "Sr 2.68 5.52 5.98", "Sr 2.81 0.01 5.98", "Sr 5.50 8.31 5.98", "Sr 8.19 0.01 5.97", "Sr 8.31 5.53 5.96", "O 5.61 5.54 5.96", "O 0.07 0.02 5.94", "O 8.21 8.15 5.94", "O 2.73 8.27 5.93", "O 8.22 2.77 5.93", "O 2.72 2.68 5.92", "O 11.00 5.53 5.89", "O 5.49 0.01 5.88"]}, "run_times": ["r²SCAN+rVV10 relaxation of the starting surface in our DFT code, with other functionals' single points (96 atoms): 449 s on 16 vCPUs (AMD EPYC).", "r²SCAN+rVV10 relaxations of a gas in our DFT code, with other functionals' single points, 4 runs (2 to 5 atoms): 167 to 1,851 s each on 8 vCPUs (AMD EPYC, Intel Xeon).", "relaxations with the treatment undone, on the learned potential PET-MAD-S (1.6): 81 s on 16 vCPUs (Intel Xeon).", "HSE06 single points in our DFT code, from r²SCAN+rVV10's states (96 atoms): 1,074 s on 32 vCPUs (Intel Xeon).", "basin hopping on the learned potentials PET-MAD-XS and PET-MAD-S (1.6), 2 runs (120 atoms): 2,998 to 3,566 s each on 16 vCPUs (AMD EPYC, Intel Xeon).", "random changes to structures, with no calculation, 2 runs: 6 to 8 s each on 4 vCPUs (AMD EPYC, Intel Xeon).", "relaxations with a learned potential, and not DFT, 7 runs (120 atoms): 3 to 48 s each on one shared H100.", "r²SCAN+rVV10 relaxations of a coverage's candidates in our DFT code, with other functionals' single points (120 atoms): 6,306 s on 16 vCPUs (Intel Xeon).", "r²SCAN+rVV10 relaxations of the surfaces that products leave behind, in our DFT code, with other functionals' single points (115 atoms): 5,567 s on 16 vCPUs (Intel Xeon).", "HSE06 single points in our DFT code, from r²SCAN+rVV10's states (120 atoms): 140 s on one H100."]}